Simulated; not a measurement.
{"formula": "KNdW2O8", "space_group": "C2/m", "property": "dielectric response", "method": {"name": "r²SCAN perturbation theory, at 0 K", "program": "our DFT code", "known_error": "In our tests against measurements, in r²SCAN, electronic permittivities under 5, in transition metals' compounds, were typically 10% off (4 crystals), and static ones under 20 were 4% off (85, mostly measured at room temperature); in oxides with 4f in the core, three electronic ones were within 7% and four static ones under 30 were 1 to 22% off."}, "notes": ["The indices and the reflectance, at normal incidence, hold well below the gap and above the vibrations, and the polarisability is by Clausius and Mossotti's relation. A single permittivity is a mean over directions, and the single index and the reflectance follow from the mean electronic permittivity. The principal indices are listed lowest first, and the birefringence is their spread.", "Tensors have x along a and y in the plane of a and b, and a Born tensor is that of the atom at its site's listed position, with a row for each direction of the field. An element's sites are numbered in the structure's order.", "The listed frequencies are harmonic, at Γ and transverse, with each degenerate set given once. Stability away from Γ wasn't calculated.", "The values leave out spin–orbit coupling.", "The remaining notes are on the crystal's structure and ground state.", "Nd is calculated as trivalent, with its 4f electrons held in the core, so their moment and levels are left out. Its PAW file is pslibrary's, regenerated with an added f projector that was set by agreement with VASP.", "The gap in r²SCAN is usually too narrow, but the 4f levels that are left out, above all Pr's and Tb's, can really lie inside a wide gap, and make the real one narrower still.", "The ground state's values with spin–orbit coupling are our DFT code's without it, plus the changes that VASP finds in r²SCAN, since our DFT code can't add it with our PAW files that hold 4f electrons in the core."], "structure": {"cell": {"a": 10.217, "b": 10.813, "c": 7.51, "beta": 126.16}, "sites": [["K", "4i", 0.1885, 0, 0.5253], ["Nd", "4g", 0, 0.1957, 0], ["W", "4h", 0, 0.3352, 0.5], ["W", "4i", 0.2996, 0, 0.0558], ["O", "4i", 0.0768, 0, 0.896], ["O", "4i", 0.4846, 0, 0.6584], ["O", "8j", 0.0453, 0.2359, 0.3553], ["O", "8j", 0.1695, 0.373, 0.0659], ["O", "8j", 0.2185, 0.3742, 0.736]], "relaxed_in": "r²SCAN", "starting_structure": "a measured one from the Crystallography Open Database"}, "values": {"static_permittivity": 12.2, "electronic_permittivity": 3.85, "ionic_permittivity": 8.31, "refractive_index": 1.96, "principal_refractive_indices": [1.931, 1.954, 2.002], "birefringence": 0.071, "reflectance_below_the_gap": 0.106, "electronic_polarisability_Å3_per_formula_unit": 19.5, "static_permittivity_tensor": [[11.9, 0, 0.6], [0, 12.6, 0], [0.6, 0, 12.0]], "electronic_permittivity_tensor": [[3.73, 0, 0.04], [0, 3.82, 0], [0.04, 0, 4.0]], "born_charges_e": [{"site": "K", "mean": 1.29, "tensor": [[1.36, 0, 0.07], [0, 1.18, 0], [0.05, 0, 1.34]]}, {"site": "Nd", "mean": 4.89, "tensor": [[5.39, 0, -0.13], [0, 4.97, 0], [0.2, 0, 4.3]]}, {"site": "W1", "mean": 5.32, "tensor": [[4.48, 0, 0.34], [0, 4.79, 0], [0.08, 0, 6.7]]}, {"site": "W2", "mean": 5.31, "tensor": [[4.69, 0, 0.1], [0, 5.61, 0], [-0.03, 0, 5.62]]}, {"site": "O1", "mean": -2.27, "tensor": [[-3.17, 0, -0.86], [0, -1.91, 0], [-1.31, 0, -1.73]]}, {"site": "O2", "mean": -2.13, "tensor": [[-1.31, 0, -0.34], [0, -2.09, 0], [-0.25, 0, -3.0]]}, {"site": "O3", "mean": -1.93, "tensor": [[-1.86, 0.96, 1.01], [1.08, -1.73, -0.84], [1.13, -0.94, -2.21]]}, {"site": "O4", "mean": -1.95, "tensor": [[-1.68, -1.27, 0.37], [-1.15, -2.8, 0.6], [0.65, 0.91, -1.37]]}, {"site": "O5", "mean": -2.32, "tensor": [[-2.18, 0.21, -0.97], [0.49, -1.75, -0.57], [-1.15, -0.58, -3.03]]}], "infrared_active_frequencies_cm-1": [101, 103, 120, 123, 136, 151, 156, 163, 167, 197, 213, 225, 246, 255, 286, 323, 330, 360, 361, 384, 386, 396, 399, 461, 482, 585, 649, 714, 726, 814, 834, 903, 908], "permittivity_that_each_adds": [0.06, 0.15, 0.95, 0.39, 0.47, 1.08, 0.37, 0.06, 0.93, 0.14, 0.03, 0.08, 0.05, 0.09, 0.3, 0.14, 0.35, 0.0, 0.07, 0.53, 0.58, 0.09, 0.0, 0.11, 0.01, 0.68, 0.03, 0.11, 0.01, 0.23, 0.14, 0.03, 0.06], "other_optical_frequencies_cm-1": [57, 74, 84, 88, 110, 119, 123, 135, 149, 151, 173, 174, 192, 198, 221, 241, 264, 289, 308, 333, 355, 380, 395, 401, 412, 438, 484, 531, 593, 622, 706, 744, 811, 816, 896, 930], "highest_polar_longitudinal_frequency_cm-1": 954}, "measured": ["Measured on KNd(WO4)2 (C2/c): refractive index 1.857 (at 589 nm)."], "ground_state": {"method": "r²SCAN", "program": "our DFT code", "energy_above_hull_meV_per_atom": 0, "magnetic_order_without_4f_moments": "none"}, "notes_on_the_results": {"notes": ["Of the 8.31 that the ions add to the mean permittivity, 1.08 comes from the vibration at 151 cm⁻¹ (kinetic energy 46% Nd, 27% K and 19% W), 0.95 from that at 120 cm⁻¹ (48% W, 30% Nd, 12% O and 10% K) and 0.93 from that at 167 cm⁻¹ (57% K, 25% O and 11% Nd). The lowest vibration that adds 0.1 or more is at 103 cm⁻¹ (80% K and 14% W), and adds 0.15. The polar vibrations' mean frequency, weighted by what each adds and taken over inverse squares, is 179 cm⁻¹.", "The lowest optical vibration's kinetic energy is 34% Nd, 26% W, 21% O and 20% K, and the highest one's 96% O.", "The structure's symmetry forbids piezoelectricity."]}, "run_times": {"this_property": ["Our DFT code, r²SCAN DFPT Γ-point phonons, permittivity and Born charges with their ground state (24 atoms, 3×3×3 k-mesh, 4×4×4 k-mesh for the field's response in a reduced basis): 18 min on 16 vCPUs (Intel Xeon)."]}}